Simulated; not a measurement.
{"formula": "AgCu2NiCl6", "space_group": "R-3", "property": "magnetic ground state among collinear orders", "method": {"name": "r²SCAN+U (U = 2.4 eV on Ni)", "program": "dft", "known_error": "On oxides and halides with a U in our tests, it told rightly whether a magnet has a net moment or is an antiferromagnet in 158 of 184, missed measured ordered moments by 0.3 μB on average, and gave an order to 10 of 11 that really have none. Its competing phases and elements may have used any of our builds. Put on one zero, their energies agreed within 0.13 meV per atom in nine of ten, but about one magnetic run in fifty ended in another state."}, "notes": ["The moments are spins alone, and a site's is that within a sphere whose radius is about 0.4 of its atom's shortest bond.", "The polarisation is averaged over about 0.1 eV.", "r²SCAN binds monovalent Cu in halides too weakly against divalent Cu and the metal, by 0.3 to 0.5 eV for each Cu atom in our tests against measurement. So it makes the real CuCl, CuBr and CuI unstable, and halides with less Cu too stable."], "caution": "Some of these results are doubtful; see the notes after them.", "structure": {"cell": {"a": 6.37, "c": 18.056}, "sites": [["Ag", "3a", 0, 0, 0], ["Cu", "6c", 0, 0, 0.2354], ["Ni", "3b", 0, 0, 0.5], ["Cl", "18f", -0.0009, 0.3086, 0.578]], "relaxed_in": "r²SCAN+U (U = 2.4 eV on Ni)", "starting_structure": "a calculated one from the Alexandria database"}, "values": {"magnetic_order": "ferrimagnetic", "kind_of_order_is_decided_in_this_method": true, "net_moment_μB_per_formula_unit": 1.0, "magnetisation_T": 0.055, "site_moments_μB": {"Cu": -0.31, "Ni": 1.66}, "spin_polarisation_at_fermi_level_percent": 100, "whole_band_gap_of_the_insulating_spin_eV": 2.14, "list_of_orders_from_another_structure_or_filling": [{"order": "parallel spins on Ni with Cu opposed", "energy_meV_per_magnetic_atom": -30}, {"order": "spins opposed in all of the Ni–Ni pairs at 6.25 Å and none at 6.41 Å", "energy_meV_per_magnetic_atom": -3.7}, {"order": "parallel spins", "energy_meV_per_magnetic_atom": 0}, {"order": "spins opposed in none of the Ni–Ni pairs at 6.25 Å and all at 6.41 Å", "energy_meV_per_magnetic_atom": 6.1}]}, "ground_state": {"method": "r²SCAN+U", "program": "dft", "energy_above_hull_meV_per_atom": 64}, "notes_on_the_results": {"notes": ["By their coarse meshes of k-points, the list's energies can be several meV off.", "The runs in the list of orders had another structure, spin state or filling of the orbitals than the ground state, so their energies don't measure the coupling of its spins.", "This is the lowest state found from 26 collinear starts. The list's distances and energies, per Ni, are from rougher runs with fewer k-points, on one structure close to the final one. With the two compared states relaxed and with the full k-points, the best other state whose large spins aren't parallel (spins opposed in none of the pairs at 6.25 Å and all at 6.41 Å) lies 7.2 meV per Ni higher. The list leaves out further states, from +7.0 up.", "Parallel spins gain 54 meV per Ni on leaving the crystal's symmetry, under which the electrons share a degenerate level's orbitals equally. That comes from filling some of those orbitals rather than others, together with the distortion, and mostly from the filling if the atoms hardly move.", "A distortion to a lower symmetry strains the crystal by up to 2.3% and shifts atoms by up to 0.09 Å, which is averaged out in the structure that is given.", "The electrons with a U may settle in several states, and this is the lowest that a search found in this cell. A run that starts from free atoms' orbitals, with high parallel spins, ends instead in another metallic state. That lies 8 meV per atom above the lowest state that a search of the orbitals finds, with both on a starting guess that a learned potential had relaxed and DFT hadn't.", "It is a half-metal, with its gap in the minority spin.", "The crystal comes out as a metal with its U, which suits insulators: a U favours moments, and an order of charges or orbitals that would open a gap can be missed."]}}